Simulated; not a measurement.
{"series": "Exchange of X in GaX3 with NH3, in the gas", "what_changes": "the ligand X", "about": "These values are gathered from the members' own records, and the series may have further members that aren't given here. A pair of members is compared in the methods that have both. The methods disagree on it if two put it in opposite orders, each by more than any stated margin, and it's otherwise too close to tell if one is within that margin. Signs are counted likewise. A percentage is null where the mean size is within the margin. Agreement between methods doesn't show that they're right.", "quantities": [{"quantity": "the reaction's enthalpy at 298 K, in kJ/mol", "methods_and_checks": ["Single points, in Gaussian bases, on PBE0-D3(BJ) structures, with shared vibrational and spin–orbit terms. CCSD(T) is in a triple-zeta basis, with MP2's correction to quadruple zeta. A member may never have been made. The check that follows covers only the members that are marked as within it. On 30 measured exchange enthalpies (nearly all the mean, per ligand, of replacing all of a centre's halides, methyls or hydrides with HF or water), ωB97M-V is off by a mean of 5 kJ/mol (11%), and passes the marks that were set beforehand."], "members": [{"member": "GaH3 (X = H)", "ωB97M-V": -38.4, "PBE0-D3(BJ)": -36.8, "r²SCAN-D4": -45.7, "ωB97M(2)": -42.6, "CCSD(T)": -45.5}, {"member": "GaMe3 (X = Me)", "ωB97M-V": -63.7, "PBE0-D3(BJ)": -61.7, "r²SCAN-D4": -67.5, "ωB97M(2)": -66.9, "CCSD(T)": -67.1}, {"member": "GaEt3 (X = Et)", "ωB97M-V": -69.8, "PBE0-D3(BJ)": -67.8, "r²SCAN-D4": -73.7, "ωB97M(2)": -73.0, "CCSD(T)": -72.3}, {"member": "Ga(iPr)3 (X = iPr, isopropyl)", "ωB97M-V": -74.4, "PBE0-D3(BJ)": -72.4, "r²SCAN-D4": -78.9, "ωB97M(2)": -77.2, "CCSD(T)": -75.8}, {"member": "Ga(tBu)3 (X = tBu, tert-butyl)", "ωB97M-V": -87.1, "PBE0-D3(BJ)": -85.8, "r²SCAN-D4": -93.4, "ωB97M(2)": -89.8, "CCSD(T)": -87.4}, {"member": "GaF3 (X = F)", "ωB97M-V": 18.1, "PBE0-D3(BJ)": 16.3, "r²SCAN-D4": 23.0, "ωB97M(2)": 19.2, "CCSD(T)": 13.8}, {"member": "GaBr3 (X = Br)", "ωB97M-V": 68.7, "PBE0-D3(BJ)": 74.1, "r²SCAN-D4": 71.6, "ωB97M(2)": 69.8, "CCSD(T)": 66.8}, {"member": "GaI3 (X = I)", "ωB97M-V": 75.4, "PBE0-D3(BJ)": 84.3, "r²SCAN-D4": 79.0, "ωB97M(2)": 78.3, "CCSD(T)": 75.9}, {"member": "Ga(NMe2)3 (X = NMe2, dimethylamido)", "ωB97M-V": -0.9, "PBE0-D3(BJ)": -1.0, "r²SCAN-D4": 0.2, "ωB97M(2)": -0.1, "CCSD(T)": 0.9}, {"member": "Ga(NEtMe)3 (X = NEtMe, ethylmethylamido)", "ωB97M-V": -4.5, "PBE0-D3(BJ)": -5.0, "r²SCAN-D4": -4.3, "ωB97M(2)": -4.3, "CCSD(T)": -3.4}, {"member": "Ga(NEt2)3 (X = NEt2, diethylamido)", "ωB97M-V": -3.3, "PBE0-D3(BJ)": -4.8, "r²SCAN-D4": -4.0, "ωB97M(2)": -4.4, "CCSD(T)": -3.9}, {"member": "Ga(OMe)3 (X = OMe, methoxo)", "ωB97M-V": 12.3, "PBE0-D3(BJ)": 10.9, "r²SCAN-D4": 16.0, "ωB97M(2)": 15.3, "CCSD(T)": 14.3}, {"member": "Ga(OEt)3 (X = OEt, ethoxo)", "ωB97M-V": 17.5, "PBE0-D3(BJ)": 16.2, "r²SCAN-D4": 21.7, "ωB97M(2)": 20.2, "CCSD(T)": 19.4}, {"member": "Ga(OtBu)3 (X = OtBu, tert-butoxo)", "ωB97M-V": 26.8, "PBE0-D3(BJ)": 24.1, "r²SCAN-D4": 29.4, "ωB97M(2)": 29.9, "CCSD(T)": 28.9}, {"member": "Ga(acac)3 (X = acac, acetylacetonato)", "ωB97M-V": 88.9, "PBE0-D3(BJ)": 79.3, "r²SCAN-D4": 91.2, "ωB97M(2)": 90.8}], "agreement": {"margin": 4.0, "all methods": {"on_each_member's_sign": {"agree": 12, "disagree": 0, "too_close_to_tell": 3}, "on_each_pair's_order": {"agree": 98, "disagree": 1, "too_close_to_tell": 6}}, "PBE0-D3(BJ) against ωB97M-V": {"on_each_member's_sign": {"agree": 13, "disagree": 0, "too_close_to_tell": 2}, "on_each_pair's_order": {"agree": 100, "disagree": 1, "too_close_to_tell": 4}, "mean_difference": 0.287, "mean_absolute_difference_as_percent_of_the_mean_size": 6.5, "mean_absolute_difference_in_changes_between_members_as_percent_of_their_mean_size": 6.7}, "r²SCAN-D4 against ωB97M-V": {"on_each_member's_sign": {"agree": 13, "disagree": 0, "too_close_to_tell": 2}, "on_each_pair's_order": {"agree": 101, "disagree": 0, "too_close_to_tell": 4}, "mean_difference": -0.0667, "mean_absolute_difference_as_percent_of_the_mean_size": 8.0, "mean_absolute_difference_in_changes_between_members_as_percent_of_their_mean_size": 7.3}, "ωB97M(2) against ωB97M-V": {"on_each_member's_sign": {"agree": 13, "disagree": 0, "too_close_to_tell": 2}, "on_each_pair's_order": {"agree": 100, "disagree": 0, "too_close_to_tell": 5}, "mean_difference": -0.0267, "mean_absolute_difference_as_percent_of_the_mean_size": 5.2, "mean_absolute_difference_in_changes_between_members_as_percent_of_their_mean_size": 4.7}, "CCSD(T) against ωB97M-V": {"on_each_member's_sign": {"agree": 11, "disagree": 0, "too_close_to_tell": 3}, "on_each_pair's_order": {"agree": 85, "disagree": 0, "too_close_to_tell": 6}, "mean_difference": -0.864, "mean_absolute_difference_as_percent_of_the_mean_size": 5.5, "mean_absolute_difference_in_changes_between_members_as_percent_of_their_mean_size": 5.3}}}, {"quantity": "the saddle point's enthalpy over the separate reactants at 298 K, in kJ/mol", "methods_and_checks": ["Single points, in Gaussian bases, on PBE0-D3(BJ) structures, with shared vibrational and spin–orbit terms. CCSD(T) is in a triple-zeta basis, with MP2's correction to quadruple zeta. A member may never have been made. The check that follows covers only the members that are marked as within it. A check on 9 measured activation energies (of β-hydride elimination from alkyls of B, Al and Ga, and of the decay of SiH4, Si2H6 and GeH4) missed its marks, as only 5 gave a saddle in PBE0. With ωB97M-V added for such saddles, 9 of the same cases give one, and ωB97M-V is off by a mean of 10 kJ/mol (6.3%), and most on Si2H6, whose saddle lies under its products. Its changes between like molecules are 83% off, and too few are clear for a verdict. Any complex of the two reactants isn't calculated here. Where a Lewis acid meets a base such as NH3 or H2O, the barrier from their complex can be higher by 100 kJ/mol or more."], "members": [{"member": "GaH3 (X = H)", "ωB97M-V": 66.0, "PBE0-D3(BJ)": 51.6, "r²SCAN-D4": 43.5, "ωB97M(2)": 65.1, "CCSD(T)": 63.9}, {"member": "GaMe3 (X = Me)", "ωB97M-V": 71.9, "PBE0-D3(BJ)": 58.9, "r²SCAN-D4": 51.6, "ωB97M(2)": 72.7, "CCSD(T)": 71.9}, {"member": "GaEt3 (X = Et)", "ωB97M-V": 68.3, "PBE0-D3(BJ)": 55.6, "r²SCAN-D4": 49.4, "ωB97M(2)": 69.1, "CCSD(T)": 68.1}, {"member": "Ga(iPr)3 (X = iPr, isopropyl)", "ωB97M-V": 61.1, "PBE0-D3(BJ)": 48.7, "r²SCAN-D4": 41.9, "ωB97M(2)": 61.8, "CCSD(T)": 61.2}, {"member": "Ga(tBu)3 (X = tBu, tert-butyl)", "ωB97M-V": 63.5, "PBE0-D3(BJ)": 53.3, "r²SCAN-D4": 45.6, "ωB97M(2)": 65.3, "CCSD(T)": 65.0}, {"member": "GaBr3 (X = Br)", "note": "PBE0-D3(BJ) gave no saddle here that could be followed down to both sides, so for this barrier the structures and vibrations of the saddle and the reactants are ωB97M-V's. In enthalpy the saddle lies below the separate products, so parting those takes more than this barrier.", "ωB97M-V": 50.7, "PBE0-D3(BJ)": 46.7, "r²SCAN-D4": 43.3, "ωB97M(2)": 52.3, "CCSD(T)": 48.6}, {"member": "GaI3 (X = I)", "note": "PBE0-D3(BJ) gave no saddle here that could be followed down to both sides, so for this barrier the structures and vibrations of the saddle and the reactants are ωB97M-V's. In enthalpy the saddle lies below the separate products, so parting those takes more than this barrier.", "ωB97M-V": 66.4, "PBE0-D3(BJ)": 60.1, "r²SCAN-D4": 55.9, "ωB97M(2)": 68.4, "CCSD(T)": 64.6}, {"member": "Ga(NMe2)3 (X = NMe2, dimethylamido)", "ωB97M-V": 1.6, "PBE0-D3(BJ)": -9.8, "r²SCAN-D4": -12.2, "ωB97M(2)": 2.6, "CCSD(T)": 1.2}, {"member": "Ga(NEtMe)3 (X = NEtMe, ethylmethylamido)", "note": "The saddle lies below the separate reactants, which first bind to each other. In enthalpy the saddle lies below the separate products, so parting those takes more than this barrier.", "ωB97M-V": -7.2, "PBE0-D3(BJ)": -17.1, "r²SCAN-D4": -20.3, "ωB97M(2)": -5.3, "CCSD(T)": -6.5}, {"member": "Ga(NEt2)3 (X = NEt2, diethylamido)", "note": "The saddle lies below the separate reactants, which first bind to each other. In enthalpy the saddle lies below the separate products, so parting those takes more than this barrier.", "ωB97M-V": -5.4, "PBE0-D3(BJ)": -15.2, "r²SCAN-D4": -16.8, "ωB97M(2)": -3.3}, {"member": "Ga(OMe)3 (X = OMe, methoxo)", "note": "The saddle lies below the separate reactants, which first bind to each other. In enthalpy the saddle lies below the separate products, so parting those takes more than this barrier.", "ωB97M-V": -25.1, "PBE0-D3(BJ)": -34.1, "r²SCAN-D4": -36.1, "ωB97M(2)": -21.9, "CCSD(T)": -23.8}, {"member": "Ga(OEt)3 (X = OEt, ethoxo)", "note": "The saddle lies below the separate reactants, which first bind to each other. In enthalpy the saddle lies below the separate products, so parting those takes more than this barrier.", "ωB97M-V": -23.8, "PBE0-D3(BJ)": -32.1, "r²SCAN-D4": -32.9, "ωB97M(2)": -20.3, "CCSD(T)": -22.7}, {"member": "Ga(OtBu)3 (X = OtBu, tert-butoxo)", "note": "The saddle lies below the separate reactants, which first bind to each other. In enthalpy the saddle lies below the separate products, so parting those takes more than this barrier.", "ωB97M-V": -23.2, "PBE0-D3(BJ)": -30.4, "r²SCAN-D4": -31.0, "ωB97M(2)": -18.3}], "agreement": {"margin": 4.0, "all methods": {"on_each_member's_sign": {"agree": 11, "disagree": 0, "too_close_to_tell": 2}, "on_each_pair's_order": {"agree": 60, "disagree": 1, "too_close_to_tell": 17}}, "PBE0-D3(BJ) against ωB97M-V": {"on_each_member's_sign": {"agree": 12, "disagree": 0, "too_close_to_tell": 1}, "on_each_pair's_order": {"agree": 63, "disagree": 0, "too_close_to_tell": 15}, "mean_difference": -9.89, "mean_absolute_difference_as_percent_of_the_mean_size": 24.1, "mean_absolute_difference_in_changes_between_members_as_percent_of_their_mean_size": 7.4}, "r²SCAN-D4 against ωB97M-V": {"on_each_member's_sign": {"agree": 12, "disagree": 0, "too_close_to_tell": 1}, "on_each_pair's_order": {"agree": 61, "disagree": 1, "too_close_to_tell": 16}, "mean_difference": -14.1, "mean_absolute_difference_as_percent_of_the_mean_size": 34.2, "mean_absolute_difference_in_changes_between_members_as_percent_of_their_mean_size": 12.9}, "ωB97M(2) against ωB97M-V": {"on_each_member's_sign": {"agree": 11, "disagree": 0, "too_close_to_tell": 2}, "on_each_pair's_order": {"agree": 65, "disagree": 0, "too_close_to_tell": 13}, "mean_difference": 1.8, "mean_absolute_difference_as_percent_of_the_mean_size": 4.7, "mean_absolute_difference_in_changes_between_members_as_percent_of_their_mean_size": 3.6}, "CCSD(T) against ωB97M-V": {"on_each_member's_sign": {"agree": 10, "disagree": 0, "too_close_to_tell": 1}, "on_each_pair's_order": {"agree": 44, "disagree": 0, "too_close_to_tell": 11}, "mean_difference": -0.173, "mean_absolute_difference_as_percent_of_the_mean_size": 2.2, "mean_absolute_difference_in_changes_between_members_as_percent_of_their_mean_size": 3.5}}}]}